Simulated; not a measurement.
{"formula": "AgPt2Se4", "space_group": "P2/m", "property": "Bader charges", "method": {"name": "r²SCAN, with Bader's analysis of the density", "program": "our DFT code", "known_error": "In our tests on over 100 crystals, our DFT code's and VASP's mean charges of an element differed by 0.01 e in the median, and by about 0.3 e at most, in perchlorates, where our DFT code's match a calculation with all the electrons."}, "notes": ["Sites are numbered by element in the order of the structure's list, and are given only where an element's atoms differ by 0.05 e or more.", "A Bader charge is not an oxidation state: in a salt it's usually smaller, and in an alloy it also counts how the atoms share the space.", "Our own script averages the atoms' charges, and gives any maximum of the density on a bond between two like atoms of a non-metal or metalloid to those atoms.", "The values leave out spin–orbit coupling.", "The remaining notes are on the crystal's structure and ground state.", "r²SCAN puts Cu's and Ag's filled d levels too high, so such a compound's gap is typically 0.6 to 1.1 eV too narrow, and can close."], "structure": {"cell": {"a": 6.568, "b": 7.5, "c": 7.164, "beta": 117.54}, "sites": [["Ag", "2m", 0.2319, 0, 0.4165], ["Pt", "1b", 0, 0.5, 0], ["Pt", "1h", 0.5, 0.5, 0.5], ["Pt", "2j", 0.5, 0.2556, 0], ["Se", "2m", 0.2475, 0, 0.7858], ["Se", "2n", 0.2268, 0.5, 0.7938], ["Se", "4o", 0.3003, 0.2781, 0.2257]], "relaxed_in": "r²SCAN", "starting_structure": "a calculated one, made by putting other elements into a structure from the Materials Project or the Crystallography Open Database and relaxing it with the learned potential PET-OMat"}, "values": {"mean_charges_e": {"Ag": 0.33, "Pt": 0.16, "Se": -0.16}, "charges_of_unlike_sites_e": {"Pt1": 0.17, "Pt2": 0.06, "Pt3": 0.2, "Se1": -0.3, "Se2": -0.07, "Se3": -0.14}, "mean_basin_volumes_Å3": {"Ag": 22.0, "Pt": 19.1, "Se": 24.1}}, "ground_state": {"method": "r²SCAN", "program": "our DFT code", "energy_above_hull_meV_per_atom": 21, "magnetic_order": "none"}, "run_times": {"this_property": ["Our DFT code, r²SCAN single point with Bader charges (14 atoms, 144 k-points): 19 s on 16 vCPUs (AMD EPYC)."]}}